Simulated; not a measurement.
{"series": "On AlN(0001), with three F for every four top Al atoms, one Al atom takes one Cl after another", "what_changes": "their number", "about": "These values are gathered from the members' own records, and the series may have further members that aren't given here. A pair of members is compared in the methods that have both. The methods disagree on it if two put it in opposite orders, each by more than any stated margin, and it's otherwise too close to tell if one is within that margin. Signs are counted likewise. A percentage is null where the mean size is within the margin. Agreement between methods doesn't show that they're right.", "quantities": [{"quantity": "the energy to take up the last ligand from its acid, in eV", "methods_and_checks": ["A model of a step in thermal atomic layer etching. Materials and reagents are varied systematically, so this pair needn't be a known or workable etch. Each value is the energy of its equation's right side less the left, so a large positive one is a very unfavourable step. What isn't in square brackets is a gas. Each gas is the one written molecule, though some would condense or form dimers, as those of Al and Ga do strongly. Plane-wave PAW DFT, with no zero-point terms. Learned potentials proposed the structures, r²SCAN+rVV10 converged them, and any other method is a single point on those. RPBE has no dispersion term, so can put a state that dispersion binds, as it does a large adsorbed molecule, far too high. This sort missed our check against the temperatures at which chlorosilanes and TiCl₄ begin to etch fluoride powders, which tests only an order. Over 17 cases, the energy of an atom's whole removal from one flat face in r²SCAN+rVV10 put 28 of 38 like pairs (74%) in the measured order, where the mark was 75% and chance gives 50%. Those cases rest on seven slabs, and no other ligand or sort of surface was tested. With two or more ligands on the atom, one search alone can miss a far lower form. "], "members": [{"member": "1", "note": "[surface] + HCl → [Al with 1 Cl] + HF. With 1 Cl, 5 of the surface's own F have gone to new sites, and that state's energy includes this, on which the methods can differ much. Its own record lists a doubt.", "r²SCAN+rVV10": -0.02, "HSE06-D3(BJ)": -0.22, "rev-vdW-DF2": -0.02, "RPBE": 0.12, "ωB97M-V": -0.07}, {"member": "2", "note": "[Al with 1 Cl] + HCl → [Al with 2 Cl] + HF. With 1 Cl, 5 of the surface's own F have gone to new sites, and that state's energy includes this, on which the methods can differ much. With 2 Cl, 4 of the surface's own F have gone to new sites, and that state's energy includes this, on which the methods can differ much. Its own record lists a doubt.", "r²SCAN+rVV10": -0.06, "HSE06-D3(BJ)": -0.3, "rev-vdW-DF2": -0.03, "RPBE": 0.07, "ωB97M-V": -0.06}, {"member": "3", "note": "[Al with 2 Cl] + HCl → [Al with 3 Cl] + HF. With 2 Cl, 4 of the surface's own F have gone to new sites, and that state's energy includes this, on which the methods can differ much. With 3 Cl, 1 of the surface's own F has gone to a new site, and that state's energy includes this, on which the methods can differ much. Its own record lists a doubt.", "r²SCAN+rVV10": 0.05, "HSE06-D3(BJ)": -0.17, "rev-vdW-DF2": 0.02, "RPBE": 0.17, "ωB97M-V": -0.02}], "agreement": {"margin": 0.03, "all methods but RPBE": {"on_each_member's_sign": {"agree": 0, "disagree": 1, "too_close_to_tell": 2}, "on_each_pair's_order": {"agree": 2, "disagree": 0, "too_close_to_tell": 1}}, "all methods": {"on_each_member's_sign": {"agree": 0, "disagree": 3}, "on_each_pair's_order": {"agree": 2, "disagree": 0, "too_close_to_tell": 1}}, "HSE06-D3(BJ) against r²SCAN+rVV10": {"on_each_member's_sign": {"agree": 1, "disagree": 1, "too_close_to_tell": 1}, "on_each_pair's_order": {"agree": 3, "disagree": 0}, "mean_difference": -0.22, "mean_absolute_difference_as_percent_of_the_mean_size": 507.7, "mean_absolute_difference_in_changes_between_members_as_percent_of_their_mean_size": 36.4}, "rev-vdW-DF2 against r²SCAN+rVV10": {"on_each_member's_sign": {"agree": 0, "disagree": 0, "too_close_to_tell": 3}, "on_each_pair's_order": {"agree": 2, "disagree": 0, "too_close_to_tell": 1}, "mean_difference": 0.0, "mean_absolute_difference_as_percent_of_the_mean_size": 46.2, "mean_absolute_difference_in_changes_between_members_as_percent_of_their_mean_size": 54.5}, "ωB97M-V against r²SCAN+rVV10": {"on_each_member's_sign": {"agree": 1, "disagree": 0, "too_close_to_tell": 2}, "on_each_pair's_order": {"agree": 2, "disagree": 0, "too_close_to_tell": 1}, "mean_difference": -0.04, "mean_absolute_difference_as_percent_of_the_mean_size": 92.3, "mean_absolute_difference_in_changes_between_members_as_percent_of_their_mean_size": 63.6}, "RPBE against r²SCAN+rVV10": {"on_each_member's_sign": {"agree": 1, "disagree": 1, "too_close_to_tell": 1}, "on_each_pair's_order": {"agree": 3, "disagree": 0}, "mean_difference": 0.13, "mean_absolute_difference_as_percent_of_the_mean_size": 300.0, "mean_absolute_difference_in_changes_between_members_as_percent_of_their_mean_size": 18.2}}}, {"quantity": "the energy to take up the last ligand from another reagent, in eV", "methods_and_checks": ["A model of a step in thermal atomic layer etching. Materials and reagents are varied systematically, so this pair needn't be a known or workable etch. Each value is the energy of its equation's right side less the left, so a large positive one is a very unfavourable step. What isn't in square brackets is a gas. Each gas is the one written molecule, though some would condense or form dimers, as those of Al and Ga do strongly. Plane-wave PAW DFT, with no zero-point terms. Learned potentials proposed the structures, r²SCAN+rVV10 converged them, and any other method is a single point on those. RPBE has no dispersion term, so can put a state that dispersion binds, as it does a large adsorbed molecule, far too high. This sort missed our check against the temperatures at which chlorosilanes and TiCl₄ begin to etch fluoride powders, which tests only an order. Over 17 cases, the energy of an atom's whole removal from one flat face in r²SCAN+rVV10 put 28 of 38 like pairs (74%) in the measured order, where the mark was 75% and chance gives 50%. Those cases rest on seven slabs, and no other ligand or sort of surface was tested. With two or more ligands on the atom, one search alone can miss a far lower form. "], "members": [{"member": "1", "note": "[surface] + SiCl₄ → [Al with 1 Cl] + SiFCl₃. With 1 Cl, 5 of the surface's own F have gone to new sites, and that state's energy includes this, on which the methods can differ much. Its own record lists a doubt.", "r²SCAN+rVV10": -0.57, "HSE06-D3(BJ)": -0.65, "rev-vdW-DF2": -0.5, "RPBE": -0.34, "ωB97M-V": -0.59}, {"member": "2", "note": "[Al with 1 Cl] + SiCl₄ → [Al with 2 Cl] + SiFCl₃. With 1 Cl, 5 of the surface's own F have gone to new sites, and that state's energy includes this, on which the methods can differ much. With 2 Cl, 4 of the surface's own F have gone to new sites, and that state's energy includes this, on which the methods can differ much. Its own record lists a doubt.", "r²SCAN+rVV10": -0.6, "HSE06-D3(BJ)": -0.73, "rev-vdW-DF2": -0.51, "RPBE": -0.39, "ωB97M-V": -0.58}, {"member": "3", "note": "[Al with 2 Cl] + SiCl₄ → [Al with 3 Cl] + SiFCl₃. With 2 Cl, 4 of the surface's own F have gone to new sites, and that state's energy includes this, on which the methods can differ much. With 3 Cl, 1 of the surface's own F has gone to a new site, and that state's energy includes this, on which the methods can differ much. Its own record lists a doubt.", "r²SCAN+rVV10": -0.5, "HSE06-D3(BJ)": -0.61, "rev-vdW-DF2": -0.46, "RPBE": -0.29, "ωB97M-V": -0.54}], "agreement": {"margin": 0.03, "all methods but RPBE": {"on_each_member's_sign": {"agree": 3, "disagree": 0}, "on_each_pair's_order": {"agree": 2, "disagree": 0, "too_close_to_tell": 1}}, "all methods": {"on_each_member's_sign": {"agree": 3, "disagree": 0}, "on_each_pair's_order": {"agree": 2, "disagree": 0, "too_close_to_tell": 1}}, "HSE06-D3(BJ) against r²SCAN+rVV10": {"on_each_member's_sign": {"agree": 3, "disagree": 0}, "on_each_pair's_order": {"agree": 2, "disagree": 0, "too_close_to_tell": 1}, "mean_difference": -0.107, "mean_absolute_difference_as_percent_of_the_mean_size": 19.2, "mean_absolute_difference_in_changes_between_members_as_percent_of_their_mean_size": 50.0}, "rev-vdW-DF2 against r²SCAN+rVV10": {"on_each_member's_sign": {"agree": 3, "disagree": 0}, "on_each_pair's_order": {"agree": 2, "disagree": 0, "too_close_to_tell": 1}, "mean_difference": 0.0667, "mean_absolute_difference_as_percent_of_the_mean_size": 12.0, "mean_absolute_difference_in_changes_between_members_as_percent_of_their_mean_size": 50.0}, "ωB97M-V against r²SCAN+rVV10": {"on_each_member's_sign": {"agree": 3, "disagree": 0}, "on_each_pair's_order": {"agree": 2, "disagree": 0, "too_close_to_tell": 1}, "mean_difference": -0.0133, "mean_absolute_difference_as_percent_of_the_mean_size": 4.8, "mean_absolute_difference_in_changes_between_members_as_percent_of_their_mean_size": 60.0}, "RPBE against r²SCAN+rVV10": {"on_each_member's_sign": {"agree": 3, "disagree": 0}, "on_each_pair's_order": {"agree": 2, "disagree": 0, "too_close_to_tell": 1}, "mean_difference": 0.217, "mean_absolute_difference_as_percent_of_the_mean_size": 38.9, "mean_absolute_difference_in_changes_between_members_as_percent_of_their_mean_size": 20.0}}}]}